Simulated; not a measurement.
{"formula": "ZnIn2TeSe3", "space_group": "P1", "property": "point defect", "of": {"defect": "N on Se's site", "site": ["Se", "1a", 0.385, 0.9214, 0.26]}, "method": {"name": "HSE06 supercell at one k-point, with the atoms held where r²SCAN+rVV10 left them after a search in PBEsol, and corrected for its size", "program": "VASP 6.6.1, with our DFT code for the band gap and the permittivities, and pydefect 0.10.1 for the correction", "known_error": "Only two deep acceptors' levels were checked, which were 0.06 and 0.13 eV deeper than measured; it binds localised holes less deeply than our study in r²SCAN, by up to 2 eV in the widest gaps."}, "notes": ["Only the nearest neighbours are listed, so longer bonds may be left out.", "The remaining notes are on the crystal's structure and ground state.", "The gap in r²SCAN+rVV10 is typically 20 to 30% too narrow, by our tests."], "caution": "Some of these results are doubtful; see the notes after them.", "values": {"host_band_gap_eV": 1.66, "stable_charges": [0, -1], "further_charges_may_be_stable": true, "transition_levels": [{"charges": "0/-1", "above_valence_band_eV": 0.64, "below_conduction_band_eV": 1.02}]}, "structure": {"cell": {"a": 5.817, "b": 5.836, "c": 7.105, "alpha": 113.3, "beta": 113.18, "gamma": 90.82}, "sites": [["Zn", "1a", 0, 0, 0], ["In", "1a", 0.2588, 0.7745, 0.5139], ["In", "1a", 0.4881, 0.5154, 0.0026], ["Te", "1a", 0.8619, 0.3536, 0.2822], ["Se", "1a", 0.0892, 0.1414, 0.7466], ["Se", "1a", 0.385, 0.9214, 0.26], ["Se", "1a", 0.6464, 0.6243, 0.7455]], "relaxed_in": "r²SCAN+rVV10", "starting_structure": "a calculated one from the Open Quantum Materials Database"}, "ground_state": {"method": "r²SCAN+rVV10", "program": "our DFT code", "energy_above_hull_meV_per_atom": 9, "magnetic_order": "none"}, "notes_on_the_results": {"notes": ["Charges from +1 to −1 were calculated, in a supercell of 49 atoms whose images lie 11.0 Å apart. There, at one mean-value k-point, away from Γ, VASP relaxed eleven defect structures with PBEsol, and then, with r²SCAN+rVV10, the best at each charge that the defect held. A relaxation stops, often at its first step in the second functional, once it is predicted to gain under 4 meV more in the first or 8 meV in the second, and that gain is counted. One that runs out of steps may have up to 50 meV left. The size correction (after Kumagai and Oba) uses a static permittivity of 10.3 to 11.1 by axis. Of three sites it is on the one that is lowest at a charge of −1, by 0.04 and 0.05 eV in PBEsol. Its other charges were started only there, and on another site its levels may differ.", "VASP then ran HSE06 on three of the defect's structures and on the perfect cell, with the atoms held. Those are the states that were stable in r²SCAN or might become so, and the hybrid hasn't tested any other charge. The valence-band top is the perfect cell's highest level, moved by r²SCAN's step from its k-point to the true top, and the gap of 1.7 eV is HSE06's by our DFT code. These values leave out spin–orbit coupling, which narrows the ground state's gap by 0.10 eV.", "As the Fermi level rises through the gap, the defect's charge goes from 0 to −1. (0/−1) lies 0.64 eV above the valence-band top and 1.02 eV below the conduction-band bottom. No positive state was found to be stable in the gap (but no starting structure put a second hole into the first one's distortion).", "Counting from the valence-band top, the study from r²SCAN+rVV10's energies, in the same gap, has (0/−1) at 0.61 eV. That study's energy at a charge of 0 isn't plain r²SCAN's, whose self-interaction tends to spread a carrier. The trapped hole's energy is taken from its orbital, as calculated in the same structure without that carrier.", "At a charge of −1, it has 1 Zn at 1.92 Å and 2 In at 2.10 Å, where Se had 1 Zn at 2.47 Å and 2 In at 2.60 Å, and lies 0.4 Å off the site. At a charge of 0, with one unpaired electron and 81% of the atoms' spin on one N, it has 1 Zn at 1.97 Å and 2 In at 2.15 Å, where Se had 1 Zn at 2.47 Å and 2 In at 2.60 Å, and lies 0.7 Å off the site.", "With self-interaction taken out, the study in r²SCAN traps a hole 0.61 eV from the valence-band top, at a charge of 0. Methods can differ by half an eV or more on such a carrier, even on one structure."]}, "run_times": {"this_property": ["Our DFT code, r²SCAN single point (7 atoms, 4×4×4 k-mesh): 17 s on 4 vCPUs (AMD EPYC).", "Our DFT code, r²SCAN single point (7 atoms, 240 k-points): 18 s on 16 vCPUs (AMD EPYC).", "Our DFT code, r²SCAN single point with band energies (7 atoms, 4×4×4 k-mesh, bands at 196 k-points): 18 s on 16 vCPUs (AMD EPYC).", "Our DFT code, r²SCAN single point with band energies (7 atoms, 4×4×4 k-mesh, bands at 7 k-points): 17 s on 4 vCPUs (AMD EPYC).", "Our DFT code, HSE06 single point with band energies (7 atoms, 100 k-points, bands at 2 k-points): 4.0 min on 16 vCPUs (AMD EPYC).", "Our DFT code, r²SCAN single point with band energies (7 atoms, 100 k-points, bands at 4 k-points): 18 s on 4 vCPUs (AMD EPYC).", "Our DFT code, r²SCAN DFPT Γ-point phonons, permittivity and Born charges with their ground state (7 atoms, 150 k-points, 648-point k-mesh for the density and further k-points of its own for the field's response): 4.7 min on 16 vCPUs (AMD EPYC).", "pydefect, finite-size charge corrections, 18 runs: 2 to 3 s each on 4 vCPUs (AMD EPYC), summing to 42 s.", "Its runs, timed or not, include those on the perfect crystal, and the semilocal search for the defect's structures."]}}